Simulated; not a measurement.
{"formula": "FeSe2F2", "space_group": "Cmmm", "property": "orbital make-up of the electronic states", "method": {"name": "r²SCAN+rVV10, with Löwdin's projections of the states", "program": "our DFT code", "known_error": "In our tests on 61 crystals, our DFT code and VASP agreed within 0.05 eV on a centre and 1 point on a share nine times in ten, but another choice of orbitals often changes a share by 10 to 60% of itself, and typically moves a centre by 0.1 eV, or by 0.3 for an early metal's d and 0.7 for a metal's p."}, "notes": ["Our DFT code projects the states on free atoms' orbitals, made orthogonal by Löwdin's method, and our own script averages over energy, so counts and shares are approximate.", "A shell's centre is the mean energy of the middle 80% of its filled states, over all its element's atoms, and its marks are the means around their 10% and 90% points. Its count includes its share of the bonds, so a formally empty shell has one too.", "What a shell has below the lowest energy that is counted, as in the 2s bands of N, O and F, is left out, so its count can be short.", "Energies are from the Fermi level, and states are counted down to −12 eV. A shell may have gaps between its marks, so its centre is a mean and needn't be a level. Weight in a distant band can pull a mark far out, and the centre too.", "Densities of states are of both spins, and are converged to about 5%, except beside narrow peaks and in dips. Those at the Fermi level are averaged over about 0.1 eV, so beside a steep edge they take in its tail.", "The rest of the states lies in shells that aren't named, such as most elements' outer s, or in no orbital, as between the atoms. Most metals' empty p shells aren't projected on, so their neighbours' counts and shares take in part of that weight.", "These states are calculated without spin–orbit coupling, which would split Se 4p.", "The remaining notes are on the crystal's structure and ground state.", "Without a U, r²SCAN+rVV10 can turn an insulating oxide or halide with moments into a metal.", "r²SCAN+rVV10 can give a metal moments that are too large, or that the real one lacks, and can choose the wrong order."], "values": {"filled_shells": {"Fe 3d": {"electrons_per_atom": 6.0, "centre_eV": -3.6, "lower_mark_eV": -6.9, "upper_mark_eV": -0.8}, "Se 4p": {"electrons_per_atom": 3.9, "centre_eV": -3.29, "lower_mark_eV": -6.3, "upper_mark_eV": -0.9}, "F 2p": {"electrons_per_atom": 5.7, "centre_eV": -5.74, "lower_mark_eV": -7.7, "upper_mark_eV": -3.7}}, "states_at_the_fermi_level_per_eV_per_atom": 0.46, "mean_states_per_eV_per_atom_in_ranges_from_the_fermi_level": {"−1.5 to 0 eV": 0.33, "−0.3 to 0 eV": 0.6, "0 to 0.3 eV": 0.3, "0 to 1.5 eV": 0.25}, "shares_at_the_fermi_level_percent": {"Se 4p": 49, "Fe 3d": 43, "F 2p": 2, "the rest": 7}, "states_at_the_fermi_level_per_eV_per_atom_of_its_element": {"Fe 3d": 0.98, "Se 4p": 0.56, "F 2p": 0.018}}, "structure": {"cell": {"a": 7.502, "b": 7.514, "c": 6.694}, "sites": [["Fe", "4e", 0.25, 0.25, 0], ["Se", "4h", 0.2348, 0, 0.5], ["Se", "4j", 0, 0.2326, 0.5], ["F", "4g", 0.1962, 0, 0], ["F", "4i", 0, 0.304, 0]], "relaxed_in": "r²SCAN+rVV10", "starting_structure": "a calculated one from the Alexandria database"}, "ground_state": {"method": "r²SCAN+rVV10", "program": "our DFT code", "energy_above_hull_meV_per_atom": 254, "magnetic_order": "antiferromagnetic"}, "notes_on_the_results": {"notes": ["Within 1.5 eV of the Fermi level the density of states, per eV and atom and averaged over about 0.1 eV, is highest (0.91) at the upper end of that range. Within 1.5 eV of the Fermi level it is lowest (0.17) at −0.75 eV.", "The remaining notes are on the crystal's structure and ground state.", "The crystal's relaxation began in space group P4/mbm with 10 atoms in the primitive cell, and didn't keep that symmetry."]}, "run_times": {"this_property": ["Our DFT code, r²SCAN+rVV10 single point with density of states (10 atoms, 294 k-points, 1,690-point k-mesh for the density of states, spin-polarised): 93 s on 16 vCPUs (AMD EPYC)."]}}